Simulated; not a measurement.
{"formula": "Sr8RhSi2O14", "space_group": "C2", "property": "band gap and magnetic moments under pressure", "method": {"name": "r²SCAN, from cells of slightly less and more volume with the shape and atoms relaxed, at 0 K", "program": "dft", "known_error": "In our tests of r²SCAN on nine mostly stiff crystals without moments, the gap's dE/d ln V was on average 1.0 eV from the measured one and its dE/dP 7 meV per GPa, though a soft crystal's error per GPa can be many times that, and those tests say nothing of a magnet's slopes."}, "notes": ["The remaining notes are on the crystal's structure and ground state.", "r²SCAN can choose the wrong magnetic order, or give one to a crystal that really has none."], "caution": "Some of these results are doubtful; see the notes after them.", "structure": {"cell": {"a": 18.877, "b": 5.698, "c": 7.205, "beta": 110.23}, "sites": [["Sr", "4c", 0.0236, 0, 0.7987], ["Sr", "4c", 0.0908, 0.4817, 0.4563], ["Sr", "4c", 0.1654, 0.4992, 0.9897], ["Sr", "4c", 0.1849, 0.9949, 0.2896], ["Rh", "2a", 0, 0.501, 0], ["Si", "4c", 0.1737, 0.9726, 0.7063], ["O", "4c", 0.0386, 0.5042, 0.7549], ["O", "4c", 0.0775, 0.2596, 0.1345], ["O", "4c", 0.0773, 0.7383, 0.1336], ["O", "4c", 0.0908, 0.0212, 0.5383], ["O", "4c", 0.1742, 0.0292, 0.9283], ["O", "4c", 0.1965, 0.697, 0.6997], ["O", "4c", 0.2364, 0.1366, 0.6587]], "relaxed_in": "r²SCAN", "starting_structure": "a guess, made by putting other elements into another crystal's structure, and relaxing or resizing it with learned potentials"}, "values": {"gap_slope_with_pressure_meV_per_GPa": -3.8, "gap_slope_with_log_volume_eV": 0.36, "least_direct_gap_slope_with_log_volume_eV": 0.36, "log_moment_slope_with_log_volume": null, "hydrostatic_bulk_modulus_GPa": 95.3}, "ground_state": {"method": "r²SCAN", "program": "dft", "energy_above_hull_meV_per_atom": 1, "band_gap_eV": 0.58, "magnetic_order": "antiferromagnetic"}, "notes_on_the_results": {"notes": ["With 2% less and more volume (steps of 0.02 in ln V), and the shape and atoms relaxed, in the same magnetic order, the pressure changes by +2.00 and −1.81 GPa, which is a bulk modulus of 95.3 GPa. Each 1% of volume changes a by 0.29%, b by 0.38% and c by 0.36%, and the angles too.", "The r²SCAN gap changes by −8 meV when squeezed and by +6 meV when stretched, so dE/d ln V is 0.36 eV and dE/dP is −3.8 meV per GPa.", "The gap stays direct, so the least direct gap has nearly the same slope.", "The moments are too weak for a slope, at 0.044 μB per atom. From the squeezed cell to the stretched one, the integral of the spin density's size is 0.044, 0.044 and 0.044 μB per atom.", "A slope of under 1 eV in the volume is within the method's error, so even its sign is unsure.", "The remaining notes are on the crystal's structure and ground state.", "Without a U, the gap in r²SCAN of a compound with moments on an open d shell can be several times too narrow.", "The ground state leaves out spin–orbit coupling, which is strong on Rh, and can change or remove the moments, and with them the order and any gap."]}, "run_times": {"this_property": ["r²SCAN relaxation in a fixed cell, 9 runs (50 atoms, 60 k-points, spin-polarised): from 3.1 min (3 steps) to 5.8 min (6 steps) on 16 vCPUs (AMD EPYC), summing to 43 min.", "r²SCAN single point with band energies, 3 runs (50 atoms, 60 k-points, bands at 66 k-points, spin-polarised): 3.3 to 4.8 min each on 16 vCPUs (AMD EPYC), summing to 12 min.", "Together these used 15 vCPU-hours."]}}